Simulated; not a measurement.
{"formula": "BaLa5S6", "space_group": "C2/m", "property": "plasma frequency and Fermi velocity", "method": {"name": "r²SCAN+rVV10", "program": "The DFT code and BoltzTraP2 26.3.1", "known_error": "In our tests on 28 metals, its plasma frequencies missed the measured ones by 13% in the median and were mostly too high, most of all in the magnets Fe and FeSn, at 1.7 and 2.6 times the measured."}, "notes": ["BoltzTraP2 interpolated the bands from 12530 irreducible k-points. The sums over the Fermi surface are at 300 K, without spin–orbit coupling. The plasma frequency is Drude's, unscreened. All electrons are taken to have one mean free path λ, which isn't calculated. Correlations that make electrons heavier are left out."], "structure": {"cell": {"a": 7.273, "b": 12.591, "c": 7.275, "beta": 109.49}, "sites": [["Ba", "2a", 0, 0, 0], ["La", "2d", 0, 0.5, 0.5], ["La", "4g", 0, 0.333, 0], ["La", "4h", 0, 0.1632, 0.5], ["S", "4i", 0.2592, 0, 0.7463], ["S", "8j", 0.242, 0.3281, 0.7418]], "relaxed_in": "r²SCAN+rVV10", "starting_structure": "a calculated one from the Alexandria database"}, "values": {"plasma_frequency_eV": 4.57, "rms_fermi_velocity_1e5_m_per_s": 6.54, "resistivity_times_mean_free_path_1e-16_ohm_m2": 16.0, "lowest_plasma_frequency_eV": 4.42, "highest_plasma_frequency_eV": 4.77, "resistivity_times_mean_free_path_along_best_axis_1e-16_ohm_m2": 14.7, "resistivity_times_mean_free_path_along_worst_axis_1e-16_ohm_m2": 17.1}, "ground_state": {"method": "r²SCAN+rVV10", "program": "dft", "energy_above_hull_meV_per_atom": 31, "magnetic_order": "none"}, "notes_on_the_results": {"notes": ["The plasma frequency is 4.77 eV at 2° from [101], 4.51 along b and 4.42 at 2° from [10−1], with a root mean square of 4.57. On their own k-mesh, these sums have 0.49 states per eV and atom at the Fermi level.", "The resistivity times λ is 14.7 × 10⁻¹⁶ Ω m² at 4° from [101], 16.3 along b and 17.1 at 4° from [10−1], with a harmonic mean of 16.0."]}, "run_times": {"this_property": ["r²SCAN+rVV10 single point with band energies, 20 runs (12 atoms, 160 k-points): from 16 s (bands at 77 k-points) to 79 s (bands at 1,566 k-points) on 16 vCPUs (AMD EPYC), summing to 17 min.", "BoltzTraP2, band interpolation and Boltzmann transport, 4 runs (12 atoms, 6 bands): from 4 s (77 irreducible k-points) to 13 s (1,411 irreducible k-points) on 4 vCPUs (AMD EPYC), summing to 26 s.", "BoltzTraP2, band interpolation and Boltzmann transport, 2 runs (12 atoms, 6 bands): 45 s (4,057 irreducible k-points) and 7.7 min (12,530 irreducible k-points) on 32 vCPUs.", "Together these used 9.1 vCPU-hours."]}}